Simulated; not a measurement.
{"formula": "C7H9Br4NTi", "space_group": "Aea2", "property": "relaxed structure and formation energy", "method": {"name": "r²SCAN+rVV10", "program": "dft", "known_error": "On molecular and organic crystals with hydrogen in our tests, none with a Hubbard U, it put 14 formation energies 0.1 eV per atom below their measured enthalpies, and made volumes 5% too small, on average. Its competing phases and elements may have used any of our builds. Put on one zero, their energies agreed within 0.13 meV per atom in nine of ten, but about one magnetic run in fifty ended in another state."}, "notes": ["A learned potential took the relaxation's first steps, and DFT finished it. No distortion of lower symmetry was looked for, except any that an order of spins or orbitals brings, so the crystal may be unstable against one.", "The hull is built from a list of measured and predicted phases of these elements, in the same method. Most of those were relaxed by a learned potential and then loosely by DFT, which in a few left the potential's cell as it was.", "In our tests the cohesive energies of 22 transition metals missed by 0.4 eV per atom on average, and a compound carries its elements' errors in proportion.", "The formation energy leaves out zero-point energy, which matters with so much hydrogen.", "The cohesive energy is relative to free atoms, and not to free molecules.", "An organic compound can lie far above the hull and still keep, since its bonds change only over high barriers.", "The groups are judged by their atoms' distances, and leave out bonds to metals.", "A label such as H1 counts that element's sites, in the structure's order.", "Our list of phases has no other structure of this formula, so none was compared.", "In a crystal of molecules, the gap in r²SCAN+rVV10 was typically 35 to 45% narrower than by G₀W₀ in our tests."], "structure": {"cell": {"a": 10.966, "b": 11.601, "c": 9.777}, "sites": [["N", "4a", 0, 0, 0], ["H", "4a", 0, 0, 0.3927], ["H", "8b", 0.0542, 0.2197, 0.9175], ["H", "8b", 0.1052, 0.1565, 0.262], ["H", "8b", 0.1574, 0.2427, 0.0531], ["H", "8b", 0.1921, 0.1408, 0.9244], ["Ti", "4a", 0, 0, 0.7779], ["C", "4a", 0, 0, 0.2819], ["C", "8b", 0.0572, 0.0856, 0.0682], ["C", "8b", 0.0584, 0.0869, 0.2101], ["C", "8b", 0.1185, 0.1772, 0.9864], ["Br", "8b", 0.0946, 0.133, 0.6283], ["Br", "8b", 0.1852, 0.3869, 0.3175]], "relaxed_in": "r²SCAN+rVV10", "before_relaxation": {"source": "a measured one from the Crystallography Open Database", "space_group": "C2", "cell": {"a": 11.681, "b": 9.868, "c": 11.13, "beta": 93.48}, "sites": [["N", "2a", 0, 0, 0], ["N", "2b", 0, 0.4587, 0.5], ["H", "2a", 0, 0.6219, 0], ["H", "2b", 0, 0.0817, 0.5], ["H", "4c", 0.1264, 0.0647, 0.8122], ["H", "4c", 0.1349, 0.7443, 0.8942], ["H", "4c", 0.1523, 0.201, 0.5977], ["H", "4c", 0.155, 0.5248, 0.6835], ["H", "4c", 0.2071, 0.0737, 0.9334], ["H", "4c", 0.2168, 0.5325, 0.5592], ["H", "4c", 0.2218, 0.9511, 0.8416], ["H", "4c", 0.2454, 0.4106, 0.6511], ["Ti", "2a", 0, 0.221, 0], ["Ti", "2b", 0, 0.6792, 0.5], ["C", "2a", 0, 0.7181, 0], ["C", "2b", 0, 0.178, 0.5], ["C", "4c", 0.0801, 0.7908, 0.9386], ["C", "4c", 0.0799, 0.929, 0.9421], ["C", "4c", 0.088, 0.3877, 0.5567], ["C", "4c", 0.0901, 0.2483, 0.5579], ["C", "4c", 0.1665, 0.012, 0.8765], ["C", "4c", 0.185, 0.4714, 0.6181], ["Br", "4c", 0.1033, 0.6393, 0.3195], ["Br", "4c", 0.1217, 0.1821, 0.1819], ["Br", "4c", 0.1267, 0.3701, 0.909], ["Br", "4c", 0.1354, 0.828, 0.5941]]}}, "values": {"formation_energy_eV_per_atom": -0.388, "energy_above_hull_meV_per_atom": 111, "cohesive_energy_eV_per_atom": 4.51, "band_gap_eV": 2.43, "gap_is_direct": false, "least_direct_gap_eV": 2.45, "density_g_per_cm3": 2.53, "volume_Å3_per_atom": 14.13, "magnetic_order": "none", "covalent_groups_of_non_metals_per_formula_unit": {"C7H9N": 1}, "dimensions_of_bonding": 0, "is_polar": true, "nearest_neighbours_Å": {"H–C": 1.08, "N–C": 1.35, "N–Ti": 2.17, "Ti–Br": 2.37}, "neighbours": {"N": "2 C at 1.35 Å (121° apart) and 1 Ti at 2.17 Å", "H1, H2, H3, H4 and H5": "1 C at 1.08 to 1.09 Å", "Ti": "1 N at 2.17 Å and 4 Br (2 at 2.37 and 2 at 2.45 Å) [distorted TiNBr₄ trigonal bipyramid]", "C1 and C3": "1 H at 1.08 Å and 2 C at 1.38 to 1.39 Å (C–C–C 119 to 120°)", "C2": "1 N at 1.35 Å and 2 C at 1.39 and 1.49 Å", "C4": "3 H at 1.09 Å and 1 C at 1.49 Å", "Br1 and Br2": "1 Ti at 2.37 to 2.45 Å"}, "lowest_mixture_of_other_formulas": [{"formula": "CH4", "space_group": "I-43m", "share_of_atoms": 0.284, "formation_energy_eV_per_atom": -0.258, "structure_is_from": "the Materials Project"}, {"formula": "NH4Br", "space_group": "P-43m", "share_of_atoms": 0.273, "formation_energy_eV_per_atom": -0.6, "structure_is_from": "the Materials Project"}, {"formula": "C", "share_of_atoms": 0.261}, {"formula": "TiBr3", "space_group": "P6_3/mcm", "share_of_atoms": 0.182, "formation_energy_eV_per_atom": -1.442, "structure_is_by_analogy": true}], "energy_above_that_mixture_meV_per_atom": 111}, "measured": ["The calculation began from the structure of COD 2011426 (Hensen et al., Acta Crystallographica C, 2000, doi:10.1107/S0108270100009811)."], "notes_on_the_results": {"notes": ["The crystal's relaxation began in space group C2 with 44 atoms in the primitive cell, and ended within 0.03 Å of the higher symmetry of space group Aea2.", "The strongest bonds, judged by their lengths, form separate TiC₇NH₉Br₄ groups, and the shortest contact between those is H–H at 2.73 Å. Between atoms other than H it is C–Br at 3.48 Å.", "The formation energy is relative to N₂ molecules, H₂ molecules, ω-Ti (lower in r²SCAN+rVV10 than its usual form), graphite and solid Br₂.", "No moments survive from a start with parallel spins.", "The band gap is indirect, from Γ to the zone-boundary point k = (0, 1, 0). The least direct gap lies at Γ. Here k is in the reciprocal axes of the conventional cell."]}, "run_times": {"relaxation_and_ground_state": ["The learned potential PET-MAD, first guess at the structure, which DFT may not use (44 atoms): 25 s on 4 vCPUs (AMD EPYC).", "r²SCAN+rVV10 single point (44 atoms, 16 k-points, spin-polarised): 13 s on 16 vCPUs (AMD EPYC).", "r²SCAN+rVV10 relaxation, 3 runs (44 atoms): from 13 s (18 k-points, 2 steps) to 2.1 min (16 k-points, 13 steps) on 16 vCPUs, summing to 2.8 min.", "r²SCAN+rVV10 single point with band energies, 2 runs (44 atoms, 18 k-points): 12 s (bands at 20 k-points) and 23 s (bands at 51 k-points) on 16 vCPUs (AMD EPYC).", "Together these used 60 vCPU-minutes."]}}